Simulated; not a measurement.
{"formula": "La2Rh2In", "space_group": "P4/mbm", "property": "relaxed structure and formation energy", "method": {"name": "r²SCAN", "program": "dft", "known_error": "On alloys and other crystals with few anions or none in our tests, it missed measured formation enthalpies by 0.05 eV per atom and volumes by 1.5% on average."}, "notes": ["A learned potential took the relaxation's first steps, and DFT finished it. No distortion of lower symmetry was looked for, except any that an order of spins or orbitals brings, so the crystal may be unstable against one.", "The hull is built from a list of measured and predicted phases of these elements, in the same method. Most of those were relaxed by a learned potential and then loosely by DFT, which in a few left the potential's cell as it was.", "In our tests the cohesive energies of 22 transition metals missed by 0.4 eV per atom on average, and a compound carries its elements' errors in proportion.", "The states at the Fermi level are averaged over about 0.1 eV.", "The formation energy is relative to double hcp La, fcc Rh and tetragonal In.", "Our list of phases has no other structure of this formula, so none was compared."], "values": {"formation_energy_eV_per_atom": -0.782, "energy_above_hull_meV_per_atom": 37, "cohesive_energy_eV_per_atom": 5.01, "band_gap_eV": 0.0, "states_at_fermi_level_per_eV_per_atom": 0.56, "unenhanced_sommerfeld_coefficient_mJ_per_K2_per_mol_of_atoms": 1.33, "density_g_per_cm3": 8.5, "volume_Å3_per_atom": 23.39, "magnetic_order": "none", "dimensions_of_bonding": 3, "is_polar": false, "nearest_neighbours_Å": {"La–Rh": 2.89, "Rh–In": 2.98}, "neighbours": {"La": "6 Rh (2 at 2.89 and 4 at 3.09 Å), 4 In at 3.47 Å and 1 La at 3.70 Å", "Rh": "6 La (2 at 2.89 and 4 at 3.09 Å), 1 Rh at 2.95 Å and 2 In at 2.98 Å", "In": "4 Rh at 2.98 Å and 8 La at 3.47 Å"}, "shortest_distances_of_other_pairs_Å": {"In–In": 3.97}, "lowest_mixture_of_other_formulas": [{"formula": "LaRhIn", "space_group": "Pnma", "share_of_atoms": 0.6, "formation_energy_eV_per_atom": -0.824, "structure_is_by_analogy": true}, {"formula": "LaRh", "space_group": "P6_3/mmc", "share_of_atoms": 0.4, "formation_energy_eV_per_atom": -0.812, "structure_is_from": "Alexandria"}], "energy_above_that_mixture_meV_per_atom": 37}, "structure": {"cell": {"a": 7.676, "c": 3.97}, "sites": [["La", "4g", 0.1704, 0.6704, 0], ["Rh", "4h", 0.3639, 0.8639, 0.5], ["In", "2b", 0, 0, 0.5]], "relaxed_in": "r²SCAN", "before_relaxation": {"source": "a calculated one from the Materials Project", "space_group": "P4/mbm", "cell": {"a": 7.681, "c": 3.969}, "sites": [["La", "4g", 0.1714, 0.6714, 0], ["Rh", "4h", 0.3654, 0.8654, 0.5], ["In", "2b", 0, 0, 0.5]]}}, "notes_on_the_results": {"notes": ["The relaxed crystal is itself among the listed phases, one from the Materials Project, and the Materials Project or the COD lists a sample in its space group.", "No lower state came from starting with parallel or opposed spins."]}, "run_times": {"relaxation_and_ground_state": ["r²SCAN single point, 9 runs (10 atoms): from 17 s (192 k-points, light settings) to 4.6 min (160 k-points, spin-polarised, light settings) on 4 vCPUs, summing to 12 min.", "r²SCAN single point, 3 runs (20 atoms, 96 k-points, spin-polarised, light settings): 22 to 46 s each on 16 vCPUs (AMD EPYC), summing to 1.8 min.", "r²SCAN relaxation (10 atoms, 160 k-points, 6 steps): 43 s on 16 vCPUs (AMD EPYC).", "r²SCAN single point with band energies (10 atoms, 180 k-points, bands at 118 k-points): 14 s on 16 vCPUs (AMD EPYC).", "Together these used 92 vCPU-minutes."]}}